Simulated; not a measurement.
{"formula": "Li2PtAl2", "space_group": "R-3m", "property": "electric field gradients and quadrupole couplings", "method": {"name": "r²SCAN", "program": "dft", "known_error": "These runs use's own PAW data, which differ from the ground state's."}, "notes": ["The gradients are for atoms at rest. Vzz is the tensor's principal value of largest size. A coupling is the size of eQVzz/h, for the isotope's tabulated quadrupole moment Q (Stone, IAEA, INDC(NDS)-0833, 2021).", "Spin–orbit coupling is left out, which can move the gradients at and beside Pt. In our tests it moved some heavy elements' by next to nothing, and Bi's in Bi₂Se₃ by over half.", "We haven't compared a gradient at Pt with measurement, so the known error doesn't cover it."], "caution": "Some of these results are doubtful; see the notes after them.", "structure": {"cell": {"a": 4.263, "c": 13.635}, "sites": [["Li", "6c", 0, 0, 0.1928], ["Pt", "3a", 0, 0, 0], ["Al", "6c", 0, 0, 0.3892]], "relaxed_in": "r²SCAN", "starting_structure": "a guess, made by putting other elements into another crystal's structure, and relaxing or resizing it with learned potentials"}, "values": {"sites": {"Li": {"Vzz_1e21_V_per_m2": -0.1, "asymmetry": 0.0, "isotope": "7Li", "quadrupole_coupling_size_MHz": 0.097, "highest_NQR_line_MHz": 0.049}, "Pt": {"Vzz_1e21_V_per_m2": 10.5, "asymmetry": 0.0, "Vzz_axis": "along c (towards a neighbouring Li)"}, "Al": {"Vzz_1e21_V_per_m2": 2.41, "asymmetry": 0.0, "isotope": "27Al", "quadrupole_coupling_size_MHz": 8.55, "highest_NQR_line_MHz": 2.56}}}, "ground_state": {"method": "r²SCAN", "program": "dft", "energy_above_hull_meV_per_atom": 0, "magnetic_order": "none"}, "notes_on_the_results": {"notes": ["By Löwdin's projections in the DFT code, Pt's d orbitals hold 9.13 electrons, and dxy + dx²−y² − (dxz + dyz)/2 − dz² is −0.12, with z along the axis of Vzz. These counts move charge from anions to cations, so they compare only between sites with like neighbours, and to about 0.03 electron. A positive imbalance makes Vzz more positive, but uneven p orbitals, which aren't counted, often outweigh it.", "The gradient at Pt is what is left of large parts that cancel.", "At Li and Al, a coarser mesh of k-points may change the gradient by up to a quarter, or by 0.04 × 10²¹ V/m² where it is small."]}, "run_times": {"this_property": ["r²SCAN single point with electric field gradients (5 atoms, 5,600 k-points): 10 s on 4 vCPUs (AMD EPYC).", "r²SCAN single point with electric field gradients on a coarser k-mesh as a check (5 atoms, 2,700 k-points): 18 s on 4 vCPUs (Intel Xeon).", "r²SCAN single point (5 atoms, 1,600 k-points): 6 s on 4 vCPUs (Intel Xeon).", "Together these used 2.3 vCPU-minutes."]}}